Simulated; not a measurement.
{"step": "Hf(HCl)(NH2)Cl2* → Hf(NH2)Cl2* + HCl*", "face": "HfN(100)", "about": "Part of a network of reactions for the thermal atomic layer deposition of HfN on itself. The slab was cut from the crystal at rev-vdW-DF2's lattice (a = 4.529 Å), and is 6.9 Å thick, with its lowest 50% of atoms held and Hf and N outermost. In rev-vdW-DF2 it had the lowest surface energy of 6 endings with the film's own formula, of 6 low-index faces that aren't polar, each in its smallest cell. In rev-vdW-DF2's tests of this slab with Cl, CO and an adatom, a finer k-mesh than the energies' moved an energy of adsorption by up to 0.02 eV (1.1%), a wider cell (where the site was the same) by 0.01 eV (0.6%), and more held layers by 0.07 eV (3.0%), where the percentages are of those energies' mean size. Its low work function can bring the program's warning of density in the vacuum, but 7.5 Å more vacuum moved the energies of NH₃, NH₂ and Br by at most 0.001 eV (0.1% of their binding). Vibrations are taken on a rigid slab, so by the reduced mass the stretch of a bond to one of its N, other than H's, can be a quarter or more too low.", "method": "Plane-wave PAW DFT in our DFT code. rev-vdW-DF2 made the structures and vibrations, from starts that learned potentials proposed, and r²SCAN+rVV10, optB88-vdW and RPBE are single points on those structures. optB88-vdW is close kin to rev-vdW-DF2, so their agreement shows little, and RPBE has no dispersion, so it binds large fragments too weakly. A star marks what is adsorbed. Each fragment is alone in its cell on a clean face, where a film that grows is crowded and rough. Energies are electronic, with no zero-point energy unless they say so. The slab is Hf40N40, with its lowest 40 atoms held, in a cell of 1.03 nm² by 27.5 Å, with a dipole correction. Its k-mesh is 2×2 shifted for structures and 3×3 for energies, which are extrapolated from a Gaussian smearing of 0.2 eV. Each energy had a search for lower electronic states. rev-vdW-DF2's also tested for a magnet, and the other methods have spin only where it found one. Wavenumbers are with the slab held still, so by the reduced mass the stretch of a bond to one of its atoms is too low, by up to about half where that atom is much the lighter. Reactants and products are each at their lowest found, and apart, from runs that aren't among those timed here. Atoms count as bonded within 1.22 times the sum of their covalent radii plus 0.1 Å, and hollows of different stacking aren't told apart.", "search": "The learned potential PET-MAD began 18 scans and 40 guesses with the bonds half made, and refined the lowest, which it also tried at 24 other places. Another learned potential climbed from 32 copies of the lowest tops. DFT tried 3 of the lowest paths, and a lower one may exist. Moves between sites and conformers are taken to be faster than the step. One calculator jumped between all these structures, which is the likely cause of any warning on its trajectory's energy.", "known_errors": ["Against 15 barriers of small molecules on Ru, Rh, Ir and NiAl, derived from measurements (three are those of functionals that match molecular beams, one of them RPBE), the mean absolute error was 0.41 eV (46% of the mean size) in rev-vdW-DF2, 0.50 (55%) in r²SCAN+rVV10, 0.35 (39%) in optB88-vdW and 0.16 (18%) in RPBE. On average rev-vdW-DF2 put the 7 from the gas 0.56 eV (77%) too low, the 5 splittings on the surface 0.29 eV (31%) too low and the 3 recombinations 0.28 eV (22%) too high. In rev-vdW-DF2, 29 differences between them of over 0.2 eV (0.87 on average) were 58% off, and 86% had the right sign. So rev-vdW-DF2 missed our pass mark (0.2 eV and 25%, with differences under 50% off and 85% right in sign). RPBE met it. Trends between faces are barely tested. No measured case had a halogen, a precursor or a large ligand, or was on Mo or a silicide.", "In all 26 whole reactions that were checked against tabulated enthalpies (of metal halides, carbonyls and RuO₄), all four methods put the way from the gaseous precursor to the film too far uphill, by a mean 1.6 to 1.9 eV a molecule (47% to 57% of the mean size). Their spread doesn't show this error, and how it's shared among the steps is unknown.", "A random 162 steps were searched again on PET-MAD alone, about three times as hard and from another seed. In rev-vdW-DF2 its top was over 0.1 eV lower (about 14% of a typical barrier) in 24, and that much higher in 11. Only 10 of the lower ones were converged saddles that lead to the products, and those were at most 0.5 eV lower.", "As a test of the program alone, VASP made r²SCAN+rVV10 single points on the same structures for 1099 steps of smaller fragments without spin. Its barriers differed from our DFT code's by a mean 0.004 eV (0.6% of their mean size), and by at most 0.03."], "outcome": "The top is a saddle that was converged on DFT's forces, with a negative curvature along its mode. DFT relaxations from its two sides gave the structures before and after it. Those could stop at 0.05 eV/Å, so either may be a shelf and no true minimum.", "top_above_the_reactants_eV": {"rev-vdW-DF2": 0.24, "r²SCAN+rVV10": 0.33, "optB88-vdW": 0.26, "RPBE": 0.22, "range": "0.11 eV, 42% of their mean size (0.09 eV without RPBE)"}, "rates": {"about": "By transition-state theory, at kT/h over the highest in free energy of the top and the two sides, with no tunnelling, diffusion or count of equivalent paths. Where two fragments meet, a constant is per site, and is to be multiplied by both coverages. The adsorbate's atoms vibrate harmonically on a rigid slab, with imaginary modes and those under 50 cm⁻¹ raised to that, which understates the entropy of what is loosely bound.", "°C": [200, 300, 400], "forward": {"rev-vdW-DF2_zero_point_change_to_the_top_eV": -0.01, "rev-vdW-DF2_prefactor_over_the_top_at_300_°C_per_s": "2.7e+12", "log10_rate_constant_per_s": {"rev-vdW-DF2": [9.9, 10.3, 10.6], "r²SCAN+rVV10": [9.0, 9.6, 10.0], "optB88-vdW": [9.7, 10.2, 10.5], "RPBE": [10.2, 10.6, 10.9], "range": [1.2, 1.0, 0.9], "range_without_RPBE": [0.9, 0.7, 0.6]}}}, "in_rev-vdW-DF2": {"apart": {"Hf(HCl)(NH2)Cl2*": "Hf to 4 Hf and 1 N; Cl to 1 Hf (×2); N to 1 Hf", "Hf(NH2)Cl2*": "Hf to 4 Hf and 1 N; Cl to 1 Hf (×2); N to 1 Hf"}, "along_the_path": {"before": {"eV_against_the_top_on_the_structures_mesh": -0.25, "parting_Hf1–Cl2_Å": 2.72, "bonded": "Hf to 4 Hf and 1 N; Cl to 1 Hf (×2); N to 1 Hf"}, "top": {"eV_against_the_top_on_the_structures_mesh": 0.0, "parting_Hf1–Cl2_Å": 3.62, "bonded": "Hf to 4 Hf and 1 N; Cl to 1 Hf (×2); N to 1 Hf"}, "after": {"eV_against_the_top_on_the_structures_mesh": -3.81, "parting_Hf1–Cl2_Å": 5.05, "bonded": "Hf to 4 Hf and 1 N; Cl to 1 Hf (×3); H to 1 Hf; N to 1 Hf"}}, "at_the_top": {"bonds_to_the_slab_Å": {"Hf1–N(s)": [2.1], "Hf1–Hf(s)": [3.1, 3.13, 3.16, 3.18], "Cl4–Hf(s)": [2.68], "Cl5–Hf(s)": [2.67], "N6–Hf(s)": [2.26]}, "own_bonds_Å": {"Cl2–H3": 1.31, "Hf1–Cl4": 2.47, "Hf1–Cl5": 2.52, "Hf1–N6": 2.2, "N6–H7": 1.03, "N6–H8": 1.03}, "bader_charge_e": -0.49, "bader_charges_e": {"Hf1": 1.65, "Cl2": -0.38, "H3": 0.3, "Cl4": -0.73, "Cl5": -0.73, "N6": -1.32, "H7": 0.35, "H8": 0.35}, "work_function_eV": {"clean": 2.87, "with_it": 3.11}, "d_band_centre_of_the_bonded_atoms_when_clean_eV": 1.45, "moment_of_the_cell_μB": 0.34, "largest_move_of_a_slab_atom_Å": 0.14, "wavenumbers_cm-1": "59i 12 40 53 69 89 115 136 148 162 165 237 263 282 343 348 435 535 641 650 1480 2590 3323 3398", "structure_Å": "Hf1 0.00 0.00 2.10; Cl2 3.06 -0.29 4.01; H3 2.72 0.83 3.43; Cl4 -1.04 -2.17 2.64; Cl5 1.05 2.22 2.63; N6 -1.96 1.00 2.25; H7 -1.95 1.92 2.70; H8 -2.69 0.43 2.69; Hf(s) -1.09 -2.02 -0.03; Hf(s) 0.98 2.11 -0.04; Hf(s) -2.13 1.08 0.00; Hf(s) 2.00 -0.98 -0.05; N(s) -0.08 0.06 0.00"}}, "notes": ["HCl* has no energy, as it relaxed to Cl* + H*.", "Past the top further bonds part, to give HfH(NH2)Cl2* + Cl*, so the path doesn't end at the equation's products, and any backward rate follows only from detailed balance."], "doubts": ["Some of these results are doubtful; see the notes after them."], "notes_on_the_results": {"doubts": ["No minimum was found for HCl on this face, so the barrier leaves out the products. With HCl as a gas they lie 0.41 eV above the reactants in rev-vdW-DF2, and 0.16 eV above this top, so freeing it takes at least that much more."]}, "run_times": ["a search for a fragment's poses with the learned potential PET-MAD (88 atoms): 443 s on 16 vCPUs (AMD EPYC).", "a search for a step's saddles with the learned potential PET-MAD (88 atoms): 1,913 s on 16 vCPUs (Intel Xeon).", "rev-vdW-DF2 search for a saddle and its ends in our DFT code, with the learned potential PET-MAD choosing the steps, 2 runs (88 atoms): 7,263 to 7,297 s each on 16 vCPUs (AMD EPYC, Intel Xeon).", "rev-vdW-DF2 relaxation of a slab in our DFT code (80 atoms): 41 s on 16 vCPUs (AMD EPYC).", "rev-vdW-DF2 single point on a slab in our DFT code, with a search for lower electronic states, 3 runs (80 to 88 atoms): 36 to 1,199 s each on 16 vCPUs (AMD EPYC).", "r²SCAN+rVV10 single point on a slab in our DFT code, with a search for lower electronic states, 2 runs (80 to 88 atoms): 328 to 1,167 s each on 16 vCPUs (AMD EPYC, Intel Xeon).", "optB88-vdW single point on a slab in our DFT code, with a search for lower electronic states, 2 runs (80 to 88 atoms): 99 to 1,576 s each on 16 vCPUs (Intel Xeon).", "RPBE single point on a slab in our DFT code, with a search for lower electronic states, 2 runs (80 to 88 atoms): 116 to 534 s each on 16 vCPUs (AMD EPYC, Intel Xeon).", "searches for saddles and their ends with a learned potential, and not DFT (88 atoms): 49 s on one shared H100.", "rev-vdW-DF2 force constants of an adsorbate by finite differences in our DFT code, 2 runs (88 atoms): 1,020 to 1,076 s each on 16 vCPUs (AMD EPYC)."]}